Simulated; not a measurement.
{"formula": "Sc4SnN2S", "space_group": "P-6m2", "property": "electric field gradients and quadrupole couplings", "method": {"name": "r²SCAN", "program": "dft", "known_error": "In our tests on 74 crystals, 83 quadrupole couplings of various elements lay typically 10% from the measured ones, and within 25% four times in five, though small ones can be far off."}, "notes": ["The gradients are for atoms at rest. Vzz is the tensor's principal value of largest size. A coupling is the size of eQVzz/h, for the isotope's tabulated quadrupole moment Q (Stone, IAEA, INDC(NDS)-0833, 2021). A site's number counts its element's sites in the structure's order.", "Spin–orbit coupling is left out, which can move the gradients at and beside Sn. In our tests it moved some heavy elements' by next to nothing, and Bi's in Bi₂Se₃ by over half."], "caution": "Some of these results are doubtful; see the notes after them.", "structure": {"cell": {"a": 3.328, "c": 13.057}, "sites": [["Sc", "2g", 0, 0, 0.3653], ["Sc", "2h", "1/3", "2/3", 0.1837], ["Sn", "1a", 0, 0, 0], ["N", "2i", "2/3", "1/3", 0.2743], ["S", "1d", "1/3", "2/3", 0.5]], "relaxed_in": "r²SCAN", "starting_structure": "a calculated one from the Open Quantum Materials Database"}, "values": {"sites": {"Sc1": {"Vzz_1e21_V_per_m2": -0.14, "asymmetry": 0.0, "Vzz_axis": "along c", "isotope": "45Sc", "quadrupole_coupling_size_MHz": 0.728, "highest_NQR_line_MHz": 0.156}, "Sc2": {"Vzz_1e21_V_per_m2": 1.07, "asymmetry": 0.0, "Vzz_axis": "along c", "isotope": "45Sc", "quadrupole_coupling_size_MHz": 5.71, "highest_NQR_line_MHz": 1.22}, "Sn": {"Vzz_1e21_V_per_m2": -33.3, "asymmetry": 0.0}, "N": {"Vzz_1e21_V_per_m2": 0.14, "asymmetry": 0.0, "isotope": "14N", "quadrupole_coupling_size_MHz": 0.071, "highest_NQR_line_MHz": 0.053}, "S": {"Vzz_1e21_V_per_m2": 3.41, "asymmetry": 0.0, "isotope": "33S", "quadrupole_coupling_size_MHz": 5.71, "highest_NQR_line_MHz": 2.86}}}, "ground_state": {"method": "r²SCAN", "program": "dft", "energy_above_hull_meV_per_atom": 45, "magnetic_order": "none"}, "notes_on_the_results": {"notes": ["At Sc1, a coarser mesh of k-points changes the gradient by 6%.", "At Sn, N and S, a coarser mesh of k-points may change the gradient by up to a quarter, or by 0.04 × 10²¹ V/m² where it is small."]}, "run_times": {"this_property": ["r²SCAN single point with electric field gradients (8 atoms, 4,375 k-points): 20 s on 16 vCPUs (AMD EPYC).", "r²SCAN single point with electric field gradients (8 atoms, 1,805 k-points): 25 s on 4 vCPUs (AMD EPYC).", "Together these used 7.0 vCPU-minutes."]}}